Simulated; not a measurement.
{"formula": "Ta8VGa2", "space_group": "C2/m", "property": "plasma frequency and Fermi velocity", "method": {"name": "r²SCAN", "program": "The DFT code and BoltzTraP2 26.3.1", "known_error": "In our tests on 28 metals, its plasma frequencies missed the measured ones by 13% in the median and were mostly too high, most of all in the magnets Fe and FeSn, at 1.7 and 2.6 times the measured."}, "notes": ["BoltzTraP2 interpolated the bands from 2240 irreducible k-points. The sums over the Fermi surface are at 300 K, without spin–orbit coupling. The plasma frequency is Drude's, unscreened. All electrons are taken to have one mean free path λ, which isn't calculated. Correlations that make electrons heavier are left out."], "structure": {"cell": {"a": 13.326, "b": 4.644, "c": 7.175, "beta": 122.13}, "sites": [["Ta", "4i", 0.0953, 0, 0.4387], ["Ta", "4i", 0.1754, 0, 0.8938], ["Ta", "4i", 0.3635, 0, 0.8114], ["Ta", "4i", 0.4587, 0, 0.2717], ["V", "2a", 0, 0, 0], ["Ga", "4i", 0.2775, 0, 0.3422]], "relaxed_in": "r²SCAN", "starting_structure": "a calculated one from the Alexandria database"}, "values": {"plasma_frequency_eV": 2.79, "rms_fermi_velocity_1e5_m_per_s": 2.42, "resistivity_times_mean_free_path_1e-16_ohm_m2": 17.5, "lowest_plasma_frequency_eV": 2.56, "highest_plasma_frequency_eV": 3.06, "resistivity_times_mean_free_path_along_best_axis_1e-16_ohm_m2": 14.6, "resistivity_times_mean_free_path_along_worst_axis_1e-16_ohm_m2": 20.6}, "ground_state": {"method": "r²SCAN", "program": "dft", "energy_above_hull_meV_per_atom": 102, "magnetic_order": "none"}, "notes_on_the_results": {"notes": ["The plasma frequency is 3.06 eV at 10° from a, 2.72 along b and 2.56 at 10° from the normal to the ab plane, with a root mean square of 2.79. On their own k-mesh, these sums have 0.86 states per eV and atom at the Fermi level.", "The resistivity times λ is 14.6 × 10⁻¹⁶ Ω m² at 12° from a, 18.2 along b and 20.6 at 12° from the normal to the ab plane, with a harmonic mean of 17.5."]}, "run_times": {"this_property": ["r²SCAN single point with band energies, 8 runs (11 atoms, 270 k-points): from 14 s (bands at 320 k-points) to 94 s (bands at 814 k-points) on 16 vCPUs, summing to 4.3 min.", "BoltzTraP2, band interpolation and Boltzmann transport, 4 runs (11 atoms, 8 bands): from 4 s (112 irreducible k-points) to 27 s (2,240 irreducible k-points) on 4 vCPUs (AMD EPYC), summing to 41 s.", "Together these used 72 vCPU-minutes."]}}